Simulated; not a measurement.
{"formula": "Rb2PdO2", "space_group": "Immm", "property": "relaxed structure and formation energy", "method": {"name": "r²SCAN", "program": "dft", "known_error": "On oxides and halides in our tests, it missed measured formation enthalpies by 0.07 eV per atom and volumes by 1% on average. Its competing phases and elements may have used any of our builds. Put on one zero, their energies agreed within 0.13 meV per atom in nine of ten, but about one magnetic run in fifty ended in another state."}, "notes": ["A learned potential took the relaxation's first steps, and DFT finished it. No distortion of lower symmetry was looked for, except any that an order of spins or orbitals brings, so the crystal may be unstable against one.", "The hull is built from a list of measured and predicted phases of these elements, in the same method. Most of those were relaxed by a learned potential and then loosely by DFT, which in a few left the potential's cell as it was.", "In our tests the cohesive energies of 22 transition metals missed by 0.4 eV per atom on average, and a compound carries its elements' errors in proportion.", "The formation energy is relative to bcc Rb, fcc Pd (ferromagnetic in r²SCAN, unlike the real metal; the moments lower that metal by about 10 meV per Pd atom) and O₂ molecules.", "In our tests on compounds of Rh, Ir, Pd, Pt or Au with oxygen or a halogen, the gap in r²SCAN was typically 30 to 50% narrower than HSE06's, which may itself be too wide."], "values": {"formation_energy_eV_per_atom": -1.117, "energy_above_hull_meV_per_atom": 0, "cohesive_energy_eV_per_atom": 3.37, "band_gap_eV": 1.53, "gap_is_direct": false, "least_direct_gap_eV": 1.74, "density_g_per_cm3": 5.74, "volume_Å3_per_atom": 17.89, "magnetic_order": "none", "dimensions_of_bonding": 3, "is_polar": false, "nearest_neighbours_Å": {"Pd–O": 2.07, "Rb–O": 2.88}, "neighbours": {"Rb": "6 O (4 at 2.88 and 2 at 3.19 Å) and 3 Rb (2 at 3.20 and 1 at 3.21 Å)", "Pd": "4 O at 2.07 Å [PdO₄ square, angles 79 to 101°]", "O": "2 Pd at 2.07 Å (101° apart) and 6 Rb (4 at 2.88 and 2 at 3.19 Å)"}, "shortest_distances_of_other_pairs_Å": {"Pd–Pd": 3.2, "Rb–Pd": 3.31}, "lowest_mixture_of_other_formulas": [{"formula": "Rb3Pd2O4", "space_group": "Cmcm", "share_of_atoms": 0.72, "formation_energy_eV_per_atom": -1.129, "structure_is_by_analogy": true}, {"formula": "Rb2O", "space_group": "Fm-3m", "share_of_atoms": 0.24, "formation_energy_eV_per_atom": -1.059, "structure_is_from": "the Materials Project"}, {"formula": "Pd", "share_of_atoms": 0.04}], "energy_above_that_mixture_meV_per_atom": -51}, "structure": {"cell": {"a": 3.198, "b": 6.205, "c": 9.015}, "sites": [["Rb", "4i", 0, 0, 0.322], ["Pd", "2b", 0, 0.5, 0.5], ["O", "4g", 0, 0.2128, 0]], "relaxed_in": "r²SCAN", "before_relaxation": {"source": "a calculated one, made by putting other elements into a structure from the Materials Project or the Crystallography Open Database and relaxing it with the learned potential PET-OMat", "space_group": "Immm", "cell": {"a": 3.244, "b": 6.287, "c": 9.168}, "sites": [["Rb", "4i", 0, 0, 0.3222], ["Pd", "2b", 0, 0.5, 0.5], ["O", "4g", 0, 0.2108, 0]]}}, "notes_on_the_results": {"notes": ["Through its 4 O, Pd shares edges with 2 Pd. That count leaves out Rb.", "Learned potentials relaxed some other structures of this formula and put them higher, and DFT didn't calculate them. The nearest is in space group I4/mmm, and is estimated to lie about 120 meV per atom higher.", "The relaxed crystal is itself among the listed phases, one built by analogy with a form of K₂PdO₂.", "No moments survive from a start with parallel spins.", "The band gap is indirect, from the zone-boundary point k = (0.5, 0, 0.5) to the zone-boundary point k = (0.5, 0.5, 0.5). The least direct gap lies at the zone-boundary point k = (0.5, 0.5, 0.5). Here k is in the reciprocal axes of the conventional cell."]}, "run_times": {"relaxation_and_ground_state": ["r²SCAN single point, 2 runs (5 atoms): 7 s (128 k-points, spin-polarised) and 7 s (384 k-points) on 4 vCPUs (Intel Xeon).", "r²SCAN relaxation (5 atoms, 128 k-points, 5 steps): 13 s on 4 vCPUs (Intel Xeon Platinum 8488C).", "r²SCAN single point with band energies, 2 runs (5 atoms, 128 k-points): 3 s (bands at 10 k-points) and 7 s (bands at 114 k-points) on 4 vCPUs (Intel Xeon).", "Together these used 2.5 vCPU-minutes."]}}